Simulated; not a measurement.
{"formula": "Si2ON2", "space_group": "Cmc2_1", "property": "a dopant's or impurity's charge states, levels and formation energy", "of": {"defect": "S on N's site"}, "series": ["Guests on N's site in Si2ON2 (Cmc2_1)", "S on N's site in different crystals"], "results": {"r²SCAN": {"method": {"name": "r²SCAN supercell at one k-point, searched from several starting structures in PBEsol, corrected for its size, and set against HSE06's band edges, with the energies of the states that are stable or nearly so from a larger supercell of 160 atoms", "program": "VASP 6.6.1 for the supercells and the alignment of the band edges, and our DFT code for the host's permittivities, gap in HSE06 and competing phases, with our own scripts for the search, the relaxations and the size correction", "known_error": "As it's run here, 16 levels of single donors were 0.12 eV from measured ones on average, or 39% of their mean depth. It gave no value for 4 more, which may be the harder ones. The tests of the method as it's run here weren't blind: the calculation, and our rules for which values count, were refined after results on those cases had been seen, though nothing was fitted to them. With earlier builds and no larger supercell, a blind test missed our pass mark on 20 donors, whose depths were 0.15 eV from measured ones on average (75% of the mean depth). Formation energies were checked only for 8 interstitial 3d metals in Si, and were 0.43 eV (16%) from measured ones on average, and mostly too low.", "formation_energies": "They are VASP's, all lowered by 0.19 eV, which is our DFT code's difference from it on single points at a charge of +1, each with its own elements. That is because VASP's PAW files here are lighter."}, "values": {"host_band_gap_in_HSE06_eV": 6.62, "stable_charges": [1, -1, -2, -3], "transition_levels": [{"charges": "+1/-1", "above_valence_band_eV": 4.66, "below_conduction_band_eV": 1.96}, {"charges": "-1/-2", "above_valence_band_eV": 5.59, "below_conduction_band_eV": 1.02}, {"charges": "-2/-3", "above_valence_band_eV": 5.72, "below_conduction_band_eV": 0.89}], "formation_energy_with_fermi_level_at_valence_band_top_eV": {"+1": -0.69, "0": 4.42, "-1": 8.62, "-2": 14.21, "-3": 19.93, "-4": 27.46}, "formation_energy_with_fermi_level_in_mid_gap_eV": 2.61, "growth_for_these_energies": {"favours_the_defect": "most", "chemical_potentials_from_elements_at_0_K_eV": {"S": -1.14, "N": -2.3}, "in_equilibrium_with": ["elemental Si", "solid SiS₂ from the Materials Project", "solid SiO₂ from the Materials Project"]}, "unpaired_electrons": {"+1": 0, "-1": 0, "-2": 1, "-3": 0}, "capture_of_a_carrier": {"charge_before": -1, "captures": "hole", "zero_phonon_line_eV": 4.19, "relaxation_energy_eV": 2.28, "mean_phonon_energy_meV": null, "huang_rhys_factor": null, "classical_barrier_to_nonradiative_capture_eV": null, "emission_peak_if_radiative_eV": 1.91, "emission_width_at_300_K_eV": null}}, "bader_charges": {"method": "Bader's partition of r²SCAN's density in our DFT code, on VASP's structures and spins, in units of e. They are usually much smaller than formal charges.", "by_the_cell's_charge": {"+1": {"guest": -1.54, "atom_that_it_replaces": -2.41, "nearest_neighbours": [{"element": "Si", "count": 3, "mean_charge": 3.2, "in_the_perfect_crystal": 3.26}]}, "−1": {"guest": -1.43, "atom_that_it_replaces": -2.41, "nearest_neighbours": [{"element": "Si", "count": 2, "mean_charge": 2.92, "in_the_perfect_crystal": 3.26}]}, "−2": {"guest": -1.32, "atom_that_it_replaces": -2.41, "nearest_neighbours": [{"element": "Si", "count": 3, "mean_charge": 2.37, "in_the_perfect_crystal": 3.26}]}, "−3": {"guest": -1.33, "atom_that_it_replaces": -2.41, "nearest_neighbours": [{"element": "Si", "count": 3, "mean_charge": 2.43, "in_the_perfect_crystal": 3.26}, {"element": "O", "count": 1, "mean_charge": -1.7, "in_the_perfect_crystal": -1.7}, {"element": "N", "count": 1, "mean_charge": -2.4, "in_the_perfect_crystal": -2.41}]}}}, "second_code": {"method": "Our DFT code repeated the stable states in r²SCAN as single points on VASP's structures and spins, with its own PAW files and its own energies of the elements. It then searched each for a lower electronic state, with the spin free and the atoms held. The structures, the band edges, any change in a larger supercell and any hydrogen-like estimate are taken from the first calculation, so those aren't checked.", "levels_above_valence_band": {"(+1/−1)": {"VASP_eV": 4.66, "dft_eV": 4.67, "difference_as_percent_of_the_gap": 0.2}, "(−1/−2)": {"VASP_eV": 5.59, "dft_eV": 5.59, "difference_as_percent_of_the_gap": 0.0}, "(−2/−3)": {"VASP_eV": 5.72, "dft_eV": 5.69, "difference_as_percent_of_the_gap": -0.5}}, "formation_energy_from_the_elements_in_mid_gap": {"VASP_eV": 3.97, "dft_eV": 3.78, "difference_as_percent": -4.8}, "search_by_charge": {"+1": "It found no state more than 0.05 eV lower.", "−1": "It found no state more than 0.05 eV lower.", "−2": "It found no state more than 0.05 eV lower.", "−3": "It found no state more than 0.05 eV lower."}}, "g0w0": {"method": "Our DFT code ran G₀W₀ from r²SCAN, without spin–orbit coupling, on the host's own cell, with a k-mesh of 3×3×3, and on the defect's closed shells, with the supercell's 80 sites and one k-point. A closed shell's quasiparticle gives the level with the atoms held, and our own code corrects that for the cell's size, taking its charge as a point. VASP's energy of the relaxation that follows is added where an electron leaves, and subtracted where one arrives. A level that takes several electrons at once is the mean of its steps. These levels weren't converged in the cell's size or checked against measurements, and a d or f level can depend strongly on the functional from which G₀W₀ starts.", "host's_gap_eV": 7.62, "levels": {"(+1/−1)": {"r²SCAN's_level_as_percent_of_HSE06's_gap": 70, "G₀W₀'s_level_above_its_valence_band_eV": 5.22, "as_percent_of_its_gap": 68, "steps": [{"from_charge": 1, "to_charge": 0, "G₀W₀'s_level_with_the_atoms_held_eV": 7.02, "r²SCAN's_relaxation_energy_in_the_first_supercell_eV": 1.14, "change_in_a_larger_supercell_eV": -0.07}, {"from_charge": -1, "to_charge": 0, "G₀W₀'s_level_with_the_atoms_held_eV": 2.42, "r²SCAN's_relaxation_energy_in_the_first_supercell_eV": 2.0, "change_in_a_larger_supercell_eV": 0.21}]}, "(−1/−2)": {"r²SCAN's_level_as_percent_of_HSE06's_gap": 85, "G₀W₀'s_level_above_its_valence_band_eV": 6.32, "as_percent_of_its_gap": 83, "steps": [{"from_charge": -1, "to_charge": -2, "G₀W₀'s_level_with_the_atoms_held_eV": 7.88, "r²SCAN's_relaxation_energy_in_the_first_supercell_eV": 1.36, "change_in_a_larger_supercell_eV": -0.2}]}, "(−2/−3)": {"r²SCAN's_level_as_percent_of_HSE06's_gap": 87, "G₀W₀'s_level_above_its_valence_band_eV": 6.24, "as_percent_of_its_gap": 82, "steps": [{"from_charge": -3, "to_charge": -2, "G₀W₀'s_level_with_the_atoms_held_eV": 5.12, "r²SCAN's_relaxation_energy_in_the_first_supercell_eV": 1.1, "change_in_a_larger_supercell_eV": 0.03}]}}}}, "HSE06": {"method": {"name": "HSE06 supercell at one k-point, with the atoms relaxed from where r²SCAN left them after a search in PBEsol, and corrected for its size, with r²SCAN's changes of energy in a larger supercell of 160 atoms", "program": "Our DFT code, after the semilocal runs in VASP 6.6.1, with our own scripts for the search, the relaxations and the size correction", "known_error": "As it's run here, 19 levels of single donors were 0.10 eV from measured ones on average, or 32% of their mean depth. It gave no value for 1 more, which may be the harder ones. The tests of the method as it's run here weren't blind: the calculation, and our rules for which values count, were refined after results on those cases had been seen, though nothing was fitted to them. With an earlier build of VASP, no larger supercell and the atoms held, a blind test missed our pass mark on 20 donors, whose depths were 0.13 eV from measured ones on average (59% of the mean depth)."}, "values": {"host_band_gap_eV": 6.6, "stable_charges": [1, -1, -3], "further_charges_may_be_stable": true, "transition_levels": [{"charges": "+1/-1", "above_valence_band_eV": 4.6, "below_conduction_band_eV": 1.99}, {"charges": "-1/-3", "above_valence_band_eV": 5.56, "below_conduction_band_eV": 1.04}]}}, "DD-RSH-CAM": {"method": {"name": "DD-RSH-CAM supercell at one k-point, with the atoms relaxed from where r²SCAN left them after a search in PBEsol, and corrected for its size, with r²SCAN's changes of energy in a larger supercell of 160 atoms", "program": "Our DFT code, after the semilocal runs in VASP 6.6.1, with our own scripts for the search, the relaxations and the size correction", "known_error": "As it's run here, 20 levels of single donors were 0.15 eV from measured ones on average, or 50% of their mean depth, and mostly too deep. The tests of the method as it's run here weren't blind: the calculation, and our rules for which values count, were refined after results on those cases had been seen, though nothing was fitted to them. With an earlier build of VASP, no larger supercell and the atoms held, a blind test missed our pass mark on 17 donors, whose depths were 0.19 eV from measured ones on average (79% of the mean depth)."}, "values": {"host_band_gap_eV": 8.13, "stable_charges": [1, -1, -3], "further_charges_may_be_stable": true, "transition_levels": [{"charges": "+1/-1", "above_valence_band_eV": 5.69, "below_conduction_band_eV": 2.44}, {"charges": "-1/-3", "above_valence_band_eV": 6.83, "below_conduction_band_eV": 1.29}]}}}, "formation_energy_from_the_elements_in_mid_gap": {"about": "The guest comes from its element at 0 K, and any atom that it replaces returns to its own, so no compound limits their chemical potentials. The Fermi level is in the middle of HSE06's gap, and each method has its own lowest charge there. The elements have r²SCAN's structures and magnetic orders in each method, but for weak moments and moves worth under 0.05 eV, and any change that r²SCAN found in a larger supercell is added in each. Unless it's noted otherwise, the r²SCAN and rev-vdW-DF2 values are VASP's, shifted by our DFT code's difference from it on single points in r²SCAN. The HSE06 value comes from the same code and supercells as its levels, with no dispersion forces. The rev-vdW-DF2 value comes from single points in VASP on r²SCAN's structures and spins, at each charge within 0.5 eV of the lowest in r²SCAN. HSE06's and rev-vdW-DF2's formation energies haven't been checked against measurements.", "r²SCAN": {"program": "VASP, shifted towards our DFT code", "charge": 1, "energy_eV": 3.78}, "HSE06": {"program": "our DFT code", "charge": 1, "energy_eV": 3.74, "by_charge_with_fermi_level_at_valence_band_top_eV": {"+1": 0.44, "−1": 9.64, "−3": 20.76}}, "rev-vdW-DF2": {"program": "VASP, shifted towards our DFT code", "charge": 1, "energy_eV": 3.58}, "agreement": {"on_the_sign": "they agree", "spread_eV": 0.2, "spread_as_percent_of_the_mean_size": 5}}, "explaining_quantities": {"about": "These are for the first supercell, and the charges that came out stable, except those whose energy is only an estimate. Each functional relaxes from the last one's structure, and stops once it's predicted to gain under 8 meV more (16 in r²SCAN, after its first step), so distances may be a few hundredths of an Å off its own minimum, or still the last one's. One k-point can split bonds that should be equal, by as much as 6% for a soft centre in a narrow gap, and so a splitting of that size doesn't show a real distortion. A guest's move off its site may be false too. Orbitals are Kohn–Sham ones at the supercell's one k-point, which misses the band edges, and count from that functional's own valence-band top with no correction for the cell's charge, so they aren't transition levels. The nearest atoms needn't all be bonded.", "host_band_edges_on_r²SCAN's_structure_with_the_mean_potentials_aligned": {"r²SCAN": {"valence_band_top_eV": 0.0, "conduction_band_bottom_eV": 5.63}, "HSE06": {"valence_band_top_eV": -0.72, "conduction_band_bottom_eV": 5.9}}, "host_static_permittivity_in_r²SCAN_principal_values": [5.4, 6.1, 6.5], "r²SCAN": {"moments_and_shares": "within VASP's atomic spheres", "nearest_atoms_of_the_replaced_atom_Å": {"Si": [1.72, 1.72, 1.73]}, "by_charge": {"+1": {"no_atom_moved_in_this_functional": true, "nearest_atoms_Å": {"Si": [2.11, 2.14, 2.16]}, "guest_off_its_site_Å": 0.73, "largest_move_of_a_host_atom_Å": 0.33, "the_cell's_moment_μB": 0, "highest_filled_orbital": {"eV": -0.2, "percent_on_the_guest": 0}, "lowest_empty_orbital": {"eV": 5.41, "percent_on_the_guest": 11}}, "-1": {"nearest_atoms_Å": {"Si": [2.06, 2.28], "O": [2.72]}, "guest_off_its_site_Å": 2.0, "largest_move_of_a_host_atom_Å": 1.18, "the_cell's_moment_μB": 0, "highest_filled_orbital": {"eV": 1.64, "percent_on_the_guest": 38}, "lowest_empty_orbital": {"eV": 5.25, "percent_on_the_guest": 14}}, "-2": {"nearest_atoms_Å": {"Si": [2.23, 2.38, 2.5]}, "guest_off_its_site_Å": 1.8, "largest_move_of_a_host_atom_Å": 0.34, "the_cell's_moment_μB": 1, "moment_on_the_guest_μB": 0.11, "highest_filled_orbital": {"eV": 3.4, "percent_on_the_guest": 25}, "lowest_empty_orbital": {"eV": 4.76}}, "-3": {"nearest_atoms_Å": {"Si": [2.26, 2.44, 2.6], "O": [2.61], "N": [2.74]}, "guest_off_its_site_Å": 2.11, "largest_move_of_a_host_atom_Å": 0.73, "the_cell's_moment_μB": 0, "highest_filled_orbital": {"eV": 3.06, "percent_on_the_guest": 18}, "lowest_empty_orbital": {"eV": 5.79, "percent_on_the_guest": 2}}}}, "HSE06": {"moments_and_shares": "Hirshfeld's and Voronoi's, in our DFT code", "nearest_atoms_of_the_replaced_atom_Å": {"Si": [1.72, 1.72, 1.73]}, "by_charge": {"+1": {"nearest_atoms_Å": {"Si": [2.11, 2.14, 2.16]}, "guest_off_its_site_Å": 0.7, "largest_move_of_a_host_atom_Å": 0.34, "the_cell's_moment_μB": 0, "highest_filled_orbital": {"eV": -0.23, "percent_on_the_guest": 0}, "lowest_empty_orbital": {"eV": 6.43, "percent_on_the_guest": 24}}, "-1": {"nearest_atoms_Å": {"Si": [2.04, 2.26], "O": [2.71]}, "guest_off_its_site_Å": 1.95, "largest_move_of_a_host_atom_Å": 1.16, "the_cell's_moment_μB": 0, "highest_filled_orbital": {"eV": 1.94, "percent_on_the_guest": 32}, "lowest_empty_orbital": {"eV": 6.16, "percent_on_the_guest": 12}}, "-3": {"nearest_atoms_Å": {"Si": [2.26, 2.43, 2.57, 2.8], "O": [2.64], "N": [2.74]}, "guest_off_its_site_Å": 2.09, "largest_move_of_a_host_atom_Å": 0.72, "the_cell's_moment_μB": 0, "highest_filled_orbital": {"eV": 3.24}, "lowest_empty_orbital": {"eV": 6.58, "percent_on_the_guest": 6}}}}, "DD-RSH-CAM": {"moments_and_shares": "Hirshfeld's and Voronoi's, in our DFT code", "nearest_atoms_of_the_replaced_atom_Å": {"Si": [1.72, 1.72, 1.73]}, "by_charge": {"+1": {"nearest_atoms_Å": {"Si": [2.1, 2.13, 2.15]}, "guest_off_its_site_Å": 0.68, "largest_move_of_a_host_atom_Å": 0.35, "the_cell's_moment_μB": 0, "highest_filled_orbital": {"eV": -0.25, "percent_on_the_guest": 0}, "lowest_empty_orbital": {"eV": 8.14, "percent_on_the_guest": 23}}, "-1": {"nearest_atoms_Å": {"Si": [2.05, 2.27], "O": [2.68]}, "guest_off_its_site_Å": 1.89, "largest_move_of_a_host_atom_Å": 1.04, "the_cell's_moment_μB": 0, "highest_filled_orbital": {"eV": 2.21, "percent_on_the_guest": 34}, "lowest_empty_orbital": {"eV": 7.85, "percent_on_the_guest": 11}}, "-3": {"nearest_atoms_Å": {"Si": [2.26, 2.44, 2.58, 2.79], "O": [2.63], "N": [2.72]}, "guest_off_its_site_Å": 2.11, "largest_move_of_a_host_atom_Å": 0.64, "the_cell's_moment_μB": 0, "highest_filled_orbital": {"eV": 3.63, "percent_on_the_guest": 17}, "lowest_empty_orbital": {"eV": 8.31, "percent_on_the_guest": 6}}}}}, "structure": {"host": {"relaxed_in": "r²SCAN", "relaxed_by": "our DFT code", "cell": {"a": 8.885, "b": 5.501, "c": 4.856}, "sites": [["Si", "8b", 0.1768, 0.1507, 0], ["O", "4a", 0, 0.2111, 0.0515], ["N", "8b", 0.2182, 0.1241, 0.6551]], "starting_structure": "a measured one from the Crystallography Open Database"}, "defect_in_r²SCAN": {"supercell_vectors_Å": [[8.885, -5.501, 0.0], [-8.885, -5.501, 0.0], [0.0, -5.501, -9.712]], "the_16_nearest_atoms_from_the_guest_by_charge_Å": {"+1": [["Si", 0.13, -0.08, 2.11], ["Si", 1.68, 1.12, -0.69], ["Si", 0.14, -2.03, -0.71], ["O", -1.43, 0.21, 2.42], ["O", -1.4, -2.42, -0.43], ["N", 1.24, 1.13, -2.33], ["N", 1.31, 2.56, 0.15], ["N", 0.64, -1.66, -2.3], ["O", -1.28, 0.17, -2.75], ["Si", 0.28, -0.13, -3.04], ["N", 1.18, 1.13, 2.62], ["N", 0.6, -1.64, 2.61], ["O", 3.12, 0.53, -0.31], ["N", -3.19, -0.33, 0.23], ["N", 1.21, -3.01, 0.16], ["Si", -2.94, -1.86, -0.55]], "-1": [["Si", -0.61, 1.87, -0.6], ["Si", -2.09, -0.87, -0.27], ["O", 0.85, 2.53, -0.52], ["N", -1.47, -2.39, 0.38], ["N", -1.91, -0.89, -2.08], ["Si", -2.34, 0.46, 1.85], ["O", 0.54, -1.91, 2.31], ["Si", 2.37, 1.95, -0.49], ["N", 3.05, 0.56, 0.28], ["N", -1.26, 1.86, -2.19], ["Si", -1.03, -2.23, 2.02], ["O", 0.55, -1.87, -2.66], ["N", 2.47, -2.21, 0.31], ["N", -1.53, 3.05, 0.3], ["N", -1.39, 1.74, 2.7], ["N", -1.95, -0.98, 2.76]], "-2": [["Si", 2.2, 0.24, -0.26], ["Si", 0.92, -0.99, 1.96], ["Si", 0.99, -2.3, -0.02], ["O", -0.55, -0.51, -2.72], ["O", -0.61, -0.8, 2.67], ["N", 2.1, 1.88, 0.46], ["N", -2.59, -1.11, 0.59], ["N", 2.06, 0.4, -2.01], ["O", -0.51, 2.87, 0.04], ["Si", 1.06, -0.83, -2.67], ["O", -0.57, -3.0, 0.01], ["Si", 1.08, 3.05, -0.25], ["N", 1.39, -2.3, -1.83], ["Si", -2.15, -0.96, 2.25], ["Si", -2.11, -2.59, -0.2], ["N", 1.82, 0.35, 2.85]], "-3": [["Si", 1.13, -0.58, -1.87], ["Si", 2.35, 0.43, 0.51], ["Si", 1.02, -2.32, 0.58], ["O", -0.4, -0.35, -2.56], ["N", 2.33, 0.59, -1.32], ["Si", 1.36, -0.81, 2.36], ["N", -2.44, -0.98, 1.15], ["N", 1.55, -2.16, -1.15], ["O", -0.25, -0.51, 2.88], ["Si", -1.93, -0.71, -2.16], ["O", -0.34, 3.01, 0.64], ["Si", -1.96, -2.44, 0.34], ["O", -0.49, -3.07, 0.57], ["N", -2.86, 0.5, -1.34], ["Si", -3.2, 0.33, 0.34], ["N", 2.21, 2.07, 1.15]]}}}, "notes": {"on all the methods": ["Charges from +1 to −5 were calculated, in a supercell of 80 atoms whose images lie 10.4 Å apart. There, at one mean-value k-point, away from Γ, VASP relaxed 82 defect structures with PBEsol, and then, with r²SCAN, the best at each charge that the defect held. A relaxation stops, often at its first step in the second functional, once it is predicted to gain under 4 meV more in the first or 8 meV in the second (16 after its first step), and that gain is counted. One that runs out of steps may have up to 50 meV left. The size correction (after Kumagai and Oba) uses a static permittivity of 5.4 to 6.5 by axis. Of the structures in PBEsol, 40 began from random distortions, at charges of +1, −1, −2 and −3. Where PBEsol left other forms near the best there, the lowest few were relaxed in r²SCAN too. Last, six in PBEsol began from the best structure of a nearby charge. That stage, with its finds carried to nearby charges, lowered the first supercell's own state by 0.09 eV at −2. Since the first supercell's size can decide between close structures, one more of them, at a charge of −3, was relaxed in r²SCAN in a larger one too. No clearly lower state came of that.", "At a charge of −5 at least one starting structure didn't settle, or moved atoms too far out for this cell, and is left out.", "Only the nearest neighbours are listed, so longer bonds may be left out.", "Every value leaves out spin–orbit coupling, which in r²SCAN hardly changes the host's gap.", "The host was relaxed with its symmetry kept. On a coarser k-mesh that both codes took, VASP's gap with the supercell's PAW files differs from our DFT code's in HSE06 by +0.005 eV (+0.1%), and in DD-RSH-CAM by +0.015 eV (+0.2%).", "DD-RSH-CAM's share of exact exchange comes from the electronic permittivity in r²SCAN, and wasn't made self-consistent. Fitted to the screening in the random-phase approximation on r²SCAN's bands, its inverse range is 1.41 Å⁻¹.", "The search can still miss a lower structure. In 91 settled defects of a random sample, twelve further random starting structures at each charge that they held lowered the least energy at some Fermi level by over 0.1 eV in 11, in r²SCAN's first supercell. The median of those falls was 0.4 eV (17% of the gap), and the largest 1.9 eV. Counting unstable charges too, 27 of 424 states fell by over 0.1 eV. This record's values include no such further random structures.", "At a charge of −2, the stage with random starts replaced the search's earlier state, for a gain of under 0.5 eV. That earlier state didn't go on to any larger supercell or hybrid, where it could be the lower. ", "To scale any error here, 0.1 eV is 1.5% of this crystal's gap in HSE06. The tests and other runs of ours that the methods' notes cite mostly used earlier builds of the programs."], "on r²SCAN": ["Aligned by the mean electrostatic potential, HSE06's valence-band top lies 0.72 eV below r²SCAN's, and its conduction-band bottom 0.27 eV above r²SCAN's, whose gap is 5.63 eV with the supercell's settings. Unless it is said below, a deep level stays put while those edges move, so its depth changes by that edge's shift.", "With r²SCAN, VASP also relaxed the states that are stable or nearly so in a larger supercell, of 160 atoms whose images lie 13.2 Å apart, and corrected them likewise. That changed their energies by −0.05 eV at +1, −0.12 eV at 0, +0.09 eV at −1, −0.11 eV at −2 and −0.08 eV at −3. The results include those changes, while the structures are the first cell's. Any other charge takes the change of the nearest one that was repeated. Counting from the valence-band top, the first cell alone gave (+1/−1) at 4.59 eV; (−1/−3) at 5.74 eV. A still larger cell might move (−1/−2) by up to as much again, either way.", "The level (+1/−1) takes more than one electron at once (negative U), and there the charge 0 lies 0.46 eV higher.", "At a charge of +1, it has 3 Si at 2.11 to 2.16 Å, where N had 3 Si at 1.72 Å, and lies 0.7 Å off the site. At a charge of −1, it has 2 Si at 2.06 to 2.28 Å, where N had 3 Si at 1.72 Å (of which 1 Si is now 3.02 Å away), and lies 2.0 Å off the site, and one O atom has moved 1.2 Å away from the defect's site. At a charge of −2, with one unpaired electron and 55% of the atoms' spin on one Si and one S, it has 3 Si at 2.23 to 2.50 Å, where N had 3 Si at 1.72 Å, and lies 1.8 Å off the site. At a charge of −3, it has 3 Si at 2.26 to 2.60 Å, 1 O at 2.61 Å and 1 N at 2.74 Å, where N had 3 Si at 1.72 Å and 1 N at 2.85 Å (of which 1 Si is now 2.84 Å away), and lies 2.1 Å off the site, and one O atom has moved 0.7 Å away from the defect's site.", "At a charge of −1 the defect can capture a hole from the valence-band top, which frees 4.19 eV. The atoms then rearrange, by 18.2 amu^½ Å in mass-weighted distance, and give 2.28 eV to phonons, so the emission peaks at 1.91 eV. That relaxation includes its change of +0.28 eV from the first supercell to the larger one in r²SCAN, since that cell changed the two charges' energies unequally. Of the first supercell's 2.00 eV, 0.28 eV is the correction for the cell's size, mostly for the ions' polarisation beyond it. The motion and its forces are only those within the cell. An atom moves by 1.5 Å or more, even to the nearest copy of the final structure. Any error in HSE06's gap passes into these energies. So this capture's relaxation probably includes a step from one well to another, which one pair of parabolas doesn't describe, and no phonon energy, Huang–Rhys factor, barrier or width is given. This capture is at the level (0/−1), 4.19 eV above the valence-band top and 2.42 eV below the conduction-band bottom. That isn't among the levels above, since the state at a charge of 0 misses being stable by 0.46 eV where it comes nearest. In that state, with one unpaired electron and 68% of the atoms' spin on one Si and one S, it has 3 Si at 2.10 to 2.37 Å, where N had 3 Si at 1.72 Å, and lies 1.1 Å off the site. The hole is taken from its band's edge, though by this method it first traps itself in this crystal, by 0.26 eV, which would lower the zero-phonon line by as much. In our tests of an earlier version of this method in GaN, emission peaks were 0.15 to 0.9 eV too low, or 4 to 26% of its gap.", "With the Fermi level at the valence-band top, the formation energy is 35.50 eV at a charge of −5. By these runs that charge is never stable, and in a larger cell the defect may not keep it.", "N₂ and O₂ are taken as no richer than at 1000 K and 1 bar, and all else is at 0 K. With the Fermi level less than 0.69 eV above the valence-band top its energy is below zero, so it would form until it had pushed the Fermi level back.", "The supercell's shape and volume were held, and the strain around this S reaches its images, so the formation energies may be too high or too low.", "The size correction reaches 4.3 eV in the first supercell, so the energy at a charge of −3 and −4 is less sure. The charge −2 is stable by only 0.06 eV, which is within this method's error, so it may not be stable at all. HSE06 often makes so wide a gap too narrow, by a few tenths of an eV or, in the widest, by over 2 eV, so levels may lie further from one edge or both than is given, and one just inside the true gap may be missed. The edges' error also passes into the formation energies of charged states, and of those with a shallow or localised carrier.", "The chemical potentials rest on energies at 0 K in r²SCAN, by our DFT code, of the elements, the host and any competing phases, each relaxed within its symmetry and searched for lower magnetic states in small cells. Those phases were picked from lists of known and predicted crystals by earlier calculations and learned potentials' estimates, so one may have been missed. Unmeasured cells that seem to be only the host with a little of the guest weren't counted.", "Between the charges +1 and −1 this S's Bader charge changes by only 0.11 e, so the carriers that make that difference probably lie mostly on the host's atoms.", "Between the charges −2 and −3 this S's Bader charge changes by only 0.01 e, so the carriers that make that difference probably lie mostly on the host's atoms.", "At a charge of −1 and −3 it has moved so far that it is really an interstitial beside a vacancy."], "on HSE06": ["Our DFT code then relaxed the perfect cell and seven of the defect's structures in HSE06, on the same lattice. The perfect cell's atoms hardly moved. The valence-band top and the gap of 6.60 eV are HSE06's by our DFT code for the crystal's own cell, whose atoms were relaxed likewise, but on a k-mesh and with its symmetry kept. That narrowed the gap by 0.02 eV.", "At each structure's end our DFT code searched for a lower electronic state, with the net spin free. The atoms were held in that search, so it can miss a state that is lower only once they have moved. For the states that count it found none more than 0.03 eV lower.", "With r²SCAN, VASP also relaxed the states that are stable or nearly so in a larger supercell, of 160 atoms whose images lie 13.2 Å apart, and corrected them likewise. That changed their energies by −0.05 eV at +1, −0.12 eV at 0, +0.09 eV at −1, −0.11 eV at −2 and −0.08 eV at −3. HSE06 wasn't run in that cell, and its energies at those charges are given the same changes. A still larger cell might move a level by up to as much again, either way. Any other charge takes the change of the nearest one that was repeated.", "As the Fermi level rises through the gap, the defect's charge goes from +1 to −1, then −3. (+1/−1) lies 4.60 eV above the valence-band top and 1.99 eV below the conduction-band bottom. It takes more than one electron at once (negative U), and there the charge 0 lies 0.52 eV higher. (−1/−3) lies 5.56 eV above the valence-band top and 1.04 eV below the conduction-band bottom. It takes more than one electron at once, but there the charge −2 lies 0.03 eV higher, so near that a negative U isn't shown.", "Counting from the valence-band top, the study from r²SCAN's energies, in HSE06's gap of 6.62 eV on r²SCAN's structure, has (+1/−1) at 4.66 eV; (−1/−2) at 5.59 eV; (−2/−3) at 5.72 eV.", "At a charge of +1, it has 3 Si at 2.11 to 2.16 Å, where N had 3 Si at 1.72 Å, and lies 0.7 Å off the site. At a charge of −1, it has 2 Si at 2.04 to 2.26 Å, where N had 3 Si at 1.72 Å (of which 1 Si is now 2.96 Å away), and lies 2.0 Å off the site, and one O atom has moved 1.2 Å away from the defect's site. At a charge of −3, it has 3 Si at 2.26 to 2.57 Å, 1 O at 2.64 Å and 1 N at 2.74 Å, where N had 3 Si at 1.72 Å and 1 N at 2.85 Å (of which 1 Si is now 2.80 Å away), and lies 2.1 Å off the site, and one O atom has moved 0.7 Å away from the defect's site.", "The defect's own relaxation in HSE06 gained 0.01 eV at +1, 0.01 eV at 0, 0.01 eV at −1, 0.02 eV at −2, 0.02 eV at −3, 0.01 eV at −4 and 0.01 eV at −5.", "The following capture's numbers are only for information, and aren't settled, since one of its two states isn't counted as stable. At a charge of −3 the defect can capture a hole from the valence-band top, which frees 5.52 eV. The atoms then move, by 5.9 amu^½ Å in mass-weighted distance, and give 1.12 eV to phonons, so the emission peaks at 4.40 eV. Of that relaxation, 0.17 eV is the correction for the cell's size, mostly for the ions' polarisation beyond it. The motion and its forces are only those within the cell. By the forces that set off that motion, the phonons' mean energy is 70 meV, and so the Huang–Rhys factor is 16. That makes the band 0.66 eV wide at half its height in the cold, and 0.71 eV at 300 K. The two states' parabolas cross 4.3 eV up, which is the classical barrier to capture without light. Any error in HSE06's gap passes into these energies. This capture is at the level (−2/−3), 5.52 eV above the valence-band top and 1.07 eV below the conduction-band bottom. That isn't among the levels above, since the state at a charge of −2 misses being stable by 0.03 eV where it comes nearest. In that state, with one unpaired electron and 59% of the atoms' spin on two Si and one S, it has 3 Si at 2.22 to 2.49 Å, where N had 3 Si at 1.72 Å, and lies 1.8 Å off the site.", "HSE06 often makes so wide a gap too narrow, by a few tenths of an eV or, in the widest, by over 2 eV, so levels may lie further from one edge or both than is given, and one just inside the true gap may be missed.", "At a charge of −1 and −3 it has moved so far that it is really an interstitial beside a vacancy."], "on DD-RSH-CAM": ["Our DFT code then relaxed the perfect cell and seven of the defect's structures in DD-RSH-CAM, on the same lattice. The perfect cell's atoms moved by up to 0.09 Å, which gained 0.27 eV, and the defect's structures were given the same moves beforehand. The valence-band top and the gap of 8.13 eV are DD-RSH-CAM's by our DFT code for the crystal's own cell, whose atoms were relaxed likewise, but on a k-mesh and with its symmetry kept. That narrowed the gap by 0.09 eV. DD-RSH-CAM's share of exact exchange falls from 100% at short range to 31% at long range, which is the inverse of the crystal's electronic permittivity, and is half way between at 0.3 Å.", "At each structure's end our DFT code searched for a lower electronic state, with the net spin free. The atoms were held in that search, so it can miss a state that is lower only once they have moved. For the states that count it found none more than 0.03 eV lower.", "With r²SCAN, VASP also relaxed the states that are stable or nearly so in a larger supercell, of 160 atoms whose images lie 13.2 Å apart, and corrected them likewise. That changed their energies by −0.05 eV at +1, −0.12 eV at 0, +0.09 eV at −1, −0.11 eV at −2 and −0.08 eV at −3. DD-RSH-CAM wasn't run in that cell, and its energies at those charges are given the same changes. A still larger cell might move a level by up to as much again, either way. Any other charge takes the change of the nearest one that was repeated.", "As the Fermi level rises through the gap, the defect's charge goes from +1 to −1, then −3. (+1/−1) lies 5.69 eV above the valence-band top and 2.44 eV below the conduction-band bottom. It takes more than one electron at once (negative U), and there the charge 0 lies 0.52 eV higher. (−1/−3) lies 6.83 eV above the valence-band top and 1.29 eV below the conduction-band bottom. It takes more than one electron at once, but there the charge −2 lies 0.08 eV higher, so near that a negative U isn't shown.", "Counting from the valence-band top, the study from r²SCAN's energies, in HSE06's gap of 6.6 eV, has (+1/−1) at 4.66 eV; (−1/−2) at 5.59 eV; (−2/−3) at 5.72 eV. That puts (+1/−1) 1.96 eV, (−1/−2) 1.02 eV and (−2/−3) 0.89 eV below HSE06's conduction-band bottom.", "At a charge of +1, it has 3 Si at 2.10 to 2.15 Å, where N had 3 Si at 1.72 Å, and lies 0.7 Å off the site. At a charge of −1, it has 2 Si at 2.05 to 2.27 Å, where N had 3 Si at 1.72 Å (of which 1 Si is now 2.96 Å away), and lies 1.9 Å off the site, and one O atom has moved 1.0 Å away from the defect's site. At a charge of −3, it has 3 Si at 2.26 to 2.58 Å, 1 O at 2.63 Å and 1 N at 2.72 Å, where N had 3 Si at 1.72 Å and 1 N at 2.84 Å (of which 1 Si is now 2.79 Å away), and lies 2.1 Å off the site.", "The defect's own relaxation in DD-RSH-CAM gained 0.04 eV at +1, 0.04 eV at 0, 0.20 eV at −1, 0.07 eV at −2, 0.12 eV at −3, 0.13 eV at −4 and 0.14 eV at −5.", "The following capture's numbers are only for information, and aren't settled, since one of its two states isn't counted as stable. At a charge of −3 the defect can capture a hole from the valence-band top, which frees 6.76 eV. The atoms then move, by 5.6 amu^½ Å in mass-weighted distance, and give 1.34 eV to phonons, so the emission peaks at 5.42 eV. Of that relaxation, 0.18 eV is the correction for the cell's size, mostly for the ions' polarisation beyond it. The motion and its forces are only those within the cell. By the forces that set off that motion, the phonons' mean energy is 69 meV, and so the Huang–Rhys factor is 19. That makes the band 0.71 eV wide at half its height in the cold, and 0.77 eV at 300 K. The two states' parabolas cross 5.5 eV up, which is the classical barrier to capture without light. Any error in DD-RSH-CAM's gap passes into these energies. This capture is at the level (−2/−3), 6.76 eV above the valence-band top and 1.37 eV below the conduction-band bottom. That isn't among the levels above, since the state at a charge of −2 misses being stable by 0.08 eV where it comes nearest. In that state, with one unpaired electron and 50% of the atoms' spin on one Si and one S, it has 3 Si at 2.22 to 2.51 Å, where N had 3 Si at 1.72 Å, and lies 1.8 Å off the site.", "In our tests on oxides of Zn, Cd or main-group metals, DD-RSH-CAM's gap was usually wider than the measured one, in nine of them by 0.7 eV on average. So this gap may be too wide, and levels may lie nearer one edge or both than is given.", "At a charge of −3 it has moved so far that it is really an interstitial beside a vacancy."]}, "run_times": ["HSE06 single point, with a search for lower states, in our DFT code (80 atoms): 199 s on 8 vCPUs (AMD EPYC).", "HSE06 relaxation, with a search for lower states, in our DFT code, 4 runs (80 atoms): 94 to 713 s each on 8 vCPUs (AMD EPYC, Intel Xeon).", "HSE06 band edges of the host in our DFT code (10 atoms): 11 s on 16 vCPUs (AMD EPYC).", "HSE06 relaxation of the host's own cell in our DFT code (10 atoms): 100 s on 8 vCPUs (Intel Xeon).", "HSE06 band edges of the host in our DFT code (10 atoms): 27 s on 8 vCPUs (Intel Xeon).", "HSE06 relaxation, with a search for lower states, in our DFT code, 4 runs (80 atoms): 14 to 31 s each on one H200.", "DD-RSH-CAM single point, with a search for lower states, in our DFT code (80 atoms): 254 s on 8 vCPUs (AMD EPYC).", "DD-RSH-CAM relaxation, with a search for lower states, in our DFT code, 2 runs (80 atoms): 207 to 1,084 s each on 8 vCPUs (AMD EPYC).", "DD-RSH-CAM band edges of the host in our DFT code (10 atoms): 16 s on 16 vCPUs (AMD EPYC).", "DD-RSH-CAM relaxation of the host's own cell in our DFT code (10 atoms): 52 s on 8 vCPUs (AMD EPYC).", "DD-RSH-CAM band edges of the host in our DFT code (10 atoms): 79 s on 8 vCPUs (Intel Xeon).", "DD-RSH-CAM relaxation, with a search for lower states, in our DFT code, 6 runs (80 atoms): 19 to 36 s each on one H200.", "HSE06 single point, with a search for lower states, in our DFT code (80 atoms): 19 s on one H200.", "DD-RSH-CAM single point, with a search for lower states, in our DFT code (80 atoms): 18 s on one H200.", "HSE06 single point of a reference in our DFT code, 2 runs (2 to 32 atoms): 6 to 114 s each on 8 vCPUs (AMD EPYC).", "r²SCAN single point, with a search for lower states, in our DFT code, 5 runs (80 atoms): 36 to 89 s each on 8 vCPUs (AMD EPYC, Intel Xeon).", "r²SCAN single point of a reference in our DFT code, 2 runs (2 to 32 atoms): 3 to 12 s each on 8 vCPUs (AMD EPYC).", "G₀W₀ of the host in our DFT code (10 atoms): 10 s on 16 vCPUs (AMD EPYC).", "G₀W₀ of a doped supercell in our DFT code, 3 runs (80 atoms): 42 to 94 s each on 16 vCPUs (AMD EPYC)."]}